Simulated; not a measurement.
{"formula": "La5Pb3", "space_group": "P6_3/mcm", "property": "relaxed structure and formation energy", "method": {"name": "r²SCAN", "program": "our DFT code", "known_error": "On alloys and other crystals with few anions or none in our tests, it missed measured formation enthalpies by 0.05 eV per atom and volumes by 1.5% on average. Its competing phases and elements may have used one too. Put on one zero, their energies agreed within 0.13 meV per atom in nine of ten, but about one magnetic run in fifty ended in another state."}, "notes": ["A learned potential took the relaxation's first steps, and DFT finished it. No distortion of lower symmetry was looked for, except any that an order of spins or orbitals brings, so the crystal may be unstable against one.", "The values with spin–orbit coupling rest on a further run, with no atom moved and the spins started along c. All the others leave it out. In our tests on six compounds, our DFT code and VASP differed by 0.01 eV per atom on average in the coupling's effect on the formation energy.", "The hull is built from a list of measured and predicted phases of these elements, in the same method. Most of those were relaxed by a learned potential and then loosely by DFT, which in a few left the potential's cell as it was.", "Without spin–orbit coupling, which lowers free atoms of Tl, Pb, Bi and Po, the cohesive energy is too high.", "The states at the Fermi level are averaged over about 0.1 eV.", "A label such as La1 counts that element's sites, in the structure's order.", "The formation energy is relative to double hcp La and fcc Pb.", "r²SCAN can give a metal moments that are too large, or that the real one lacks, and can choose the wrong order."], "structure": {"cell": {"a": 9.717, "c": 6.962}, "sites": [["La", "4d", "1/3", "2/3", 0], ["La", "6g", 0.2611, 0, 0.25], ["Pb", "6g", 0.6175, 0, 0.25]], "relaxed_in": "r²SCAN", "before_relaxation": {"source": "a calculated one from the Materials Project", "space_group": "P6_3/mcm", "cell": {"a": 9.59, "c": 7.14}, "sites": [["La", "4d", "1/3", "2/3", 0], ["La", "6g", 0.2436, 0, 0.25], ["Pb", "6g", 0.6072, 0, 0.25]]}}, "values": {"formation_energy_eV_per_atom": -0.749, "energy_above_hull_meV_per_atom": 0, "cohesive_energy_eV_per_atom": 4.26, "band_gap_eV": 0.0, "states_at_fermi_level_per_eV_per_atom": 0.51, "unenhanced_sommerfeld_coefficient_mJ_per_K2_per_mol_of_atoms": 1.21, "density_g_per_cm3": 7.68, "volume_Å3_per_atom": 35.58, "magnetic_order": "ferromagnetic", "kind_of_order_is_decided_in_this_method": true, "net_moment_μB_per_formula_unit": 2.94, "formation_energy_with_spin_orbit_eV_per_atom": -0.77, "band_gap_with_spin_orbit_eV": 0.0, "states_at_fermi_level_with_spin_orbit_per_eV_per_atom": 0.53, "dimensions_of_bonding": 3, "is_polar": false, "nearest_neighbours_Å": {"La–Pb": 3.29, "La–La": 3.48}, "neighbours": {"La1": "8 La (2 at 3.48 and 6 at 4.04 Å) and 6 Pb at 3.49 Å", "La2": "5 Pb (2 at 3.29, 1 at 3.46 and 2 at 3.68 Å) and 4 La at 4.04 Å", "Pb": "9 La at 3.29 to 3.68 Å"}, "lowest_mixture_of_other_formulas": [{"formula": "La2Pb", "space_group": "I4/mmm", "share_of_atoms": 0.562, "formation_energy_eV_per_atom": -0.672, "structure_is_by_analogy": true}, {"formula": "La4Pb3", "space_group": "I-43d", "share_of_atoms": 0.438, "formation_energy_eV_per_atom": -0.848, "structure_is_from": "the Materials Project"}], "energy_above_that_mixture_meV_per_atom": 0}, "measured": ["The measured enthalpy of formation is −0.748 ± 0.022 eV per atom, at 300 K, by direct isoperibol calorimetry, taken here to be of the form with space group P6_3/mcm (Ferro et al., Zeitschrift für anorganische und allgemeine Chemie, 1975).", "A measured enthalpy of formation is usually for about 298 K, and from the elements in their standard states. It includes zero-point motion and the heat that the compound and its elements take up from 0 K, which a calculated formation energy leaves out.", "Measured: formation enthalpy -575.7 kJ/mol (direct isoperibol calorimetry).", "Measured: formation enthalpy -577 kJ/mol (300 K, direct isoperibol calorimetry)."], "notes_on_the_results": {"notes": ["Another structure of this formula, one built by analogy with a form of La₅Sn₃, in space group I4/mcm, lies 5 meV per atom above the crystal, which counts as a tie, and its volume is about 3% smaller."]}, "run_times": {"relaxation_and_ground_state": ["Our DFT code, r²SCAN single point, 2 runs (16 atoms): 19 s (96 k-points, light settings) and 46 s (36 k-points, spin-polarised) on 4 vCPUs (AMD EPYC).", "Our DFT code, r²SCAN single point, 2 runs (16 atoms, 96 k-points, spin-polarised, light settings): 23 to 61 s each on 16 vCPUs (AMD EPYC).", "Our DFT code, r²SCAN relaxation, 4 runs (16 atoms): from 20 s (189 k-points, 2 steps) to 72 s (96 k-points, spin-polarised, 6 steps) on 16 vCPUs (AMD EPYC), summing to 2.7 min.", "Our DFT code, r²SCAN single point, 4 runs (16 atoms, 96 k-points, spin-polarised, light settings): 96 s to 4.2 min each on 16 vCPUs (AMD EPYC), summing to 12 min.", "Our DFT code, r²SCAN relaxation, 2 runs (16 atoms, 96 k-points, spin-polarised, 7 steps): 13 to 15 min each on 16 vCPUs (AMD EPYC).", "Our DFT code, r²SCAN single point with band energies (16 atoms, 175 k-points, bands at 68 k-points, spin-polarised): 69 s on 16 vCPUs (AMD EPYC).", "Our DFT code, r²SCAN single point with density of states (16 atoms, 45 k-points, 360-point k-mesh for the density of states, spin-polarised): 35 s on 16 vCPUs (AMD EPYC).", "Our DFT code, r²SCAN+SOC single point with density of states (16 atoms, 45 k-points, 360-point k-mesh for the density of states): 8.0 min on 16 vCPUs (AMD EPYC).", "Together these used 14 vCPU-hours."]}}